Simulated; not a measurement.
{"formula": "LiAlTe2", "space_group": "I-42d", "property": "point defect", "of": {"defect": "N on Te's site"}, "method": {"name": "r²SCAN+rVV10 supercell at one k-point, searched from several starting structures in PBEsol, corrected for its size, and set against HSE06's band edges", "program": "VASP 6.6.1, with our DFT code for the band edges and the permittivity, and pydefect 0.10.1 for the correction", "known_error": "Twenty-four acceptors' levels were 0.26 eV from measured ones on average, and mostly too deep, and localised holes were up to 0.8 eV too deep; formation energies were 0.5 eV off for Schottky and Frenkel pairs, nearly all in halides, and a like calculation of neutral oxygen vacancies was 0.8 eV off."}, "notes": ["Charges from +1 to −1 were calculated, in a supercell of 48 atoms whose images lie 11.6 Å apart. There, at one mean-value k-point, away from Γ, VASP relaxed seven defect structures with PBEsol, and then, with r²SCAN+rVV10, the best at each charge that the defect held. A relaxation stops, often at its first step in the second functional, once it is predicted to gain under 4 meV more in the first or 8 meV in the second, and that gain is counted. One that runs out of steps may have up to 50 meV left. The size correction (after Kumagai and Oba) uses a static permittivity of 7.4 to 8.0 by axis.", "N₂ is taken as no richer than at 1000 K and 1 bar, and all else is at 0 K.", "The remaining notes are on the crystal's structure and ground state.", "The gap in r²SCAN+rVV10 is typically 20 to 30% too narrow, by our tests.", "With spin–orbit coupling a gap in r²SCAN+rVV10 is usually too narrow, so it needn't be nearer the real one than the gap without."], "caution": "Some of these results are doubtful; see the notes after them.", "structure": {"cell": {"a": 6.35, "c": 11.766}, "sites": [["Li", "4a", 0, 0, 0], ["Al", "4b", 0, 0, 0.5], ["Te", "8d", 0.2669, 0.25, 0.125]], "relaxed_in": "r²SCAN+rVV10", "starting_structure": "a measured one from the Crystallography Open Database"}, "values": {"host_band_gap_eV": 3.08, "stable_charges": [0, -1], "further_charges_may_be_stable": true, "transition_levels": [{"charges": "0/-1", "above_valence_band_eV": 0.58, "below_conduction_band_eV": 2.5, "kind": "hole localised at the defect"}], "formation_energy_with_fermi_level_at_valence_band_top_eV": {"0": 3.17, "-1": 3.74}, "formation_energy_with_fermi_level_in_mid_gap_eV": 2.2, "growth_for_these_energies": {"favours_the_defect": "most", "chemical_potentials_from_elements_at_0_K_eV": {"N": -1.82, "Te": 0.0}, "in_equilibrium_with": ["elemental Te", "solid Li₂Te from the Materials Project", "solid AlN from the Materials Project"]}, "unpaired_electrons": {"0": 1, "-1": 0}, "capture_of_a_carrier": {"charge_before": 0, "captures": "electron", "zero_phonon_line_eV": 2.5, "relaxation_energy_eV": 0.63, "mean_phonon_energy_meV": 27, "huang_rhys_factor": 23.5, "classical_barrier_to_nonradiative_capture_eV": 1.41, "emission_peak_if_radiative_eV": 1.88, "emission_width_at_300_K_eV": 0.44}}, "ground_state": {"method": "r²SCAN+rVV10", "program": "our DFT code", "energy_above_hull_meV_per_atom": 0, "magnetic_order": "none"}, "notes_on_the_results": {"notes": ["Aligned by the mean electrostatic potential, HSE06's valence-band top lies 0.28 eV below r²SCAN+rVV10's, and its conduction-band bottom 0.15 eV above r²SCAN+rVV10's, whose gap is 2.66 eV with the supercell's settings. These values leave out spin–orbit coupling, which narrows the ground state's gap by 0.22 eV. Unless it is said below, a deep level stays put while those edges move, so its depth changes by that edge's shift.", "At the level (0/−1) the hole is localised on a pair of Te that were 4.16 Å apart. Its energy is taken from the orbital that it empties, in the distorted cell with that orbital filled, since r²SCAN would spread it out, and moves with the valence-band top from r²SCAN to HSE06. It isn't known whether the defect can turn positive, since no starting structure put a second hole into the first one's distortion.", "At a charge of −1, it has 2 Al at 1.82 Å and 2 Li at 2.04 Å, where Te had 2 Al at 2.62 Å and 2 Li at 2.75 Å, and lies 0.4 Å off the site, and 2 Li atoms have moved 0.9 Å towards the defect's site. At a charge of 0 the defect has the localised hole. It is shared by two Te, which close from 4.16 to 3.64 Å and hold 42% and 37% of its orbital.", "At a charge of 0 the defect can capture an electron from the conduction-band bottom, which frees 2.50 eV. The atoms then move, by 5.5 amu^½ Å in mass-weighted distance, and give 0.63 eV to phonons, so the emission peaks at 1.88 eV. Of that relaxation, 0.09 eV is the correction for the cell's size, mostly for the ions' polarisation beyond it. The motion and its forces are only those within the cell. By the forces that set off that motion, the phonons' mean energy is 27 meV, and so the Huang–Rhys factor is 24. That makes the band 0.30 eV wide at half its height in the cold, and 0.44 eV at 300 K. The two states' parabolas cross 1.4 eV up, which is the classical barrier to capture without light. Any error in HSE06's gap passes into these energies. Stiff modes rule the phonons' mean energy, so the Huang–Rhys factor is a lower bound. In our tests in GaN, this method's emission peaks were 0.15 to 0.9 eV too low.", "Only the nearest neighbours are listed, so longer bonds may be left out. HSE06 often makes so wide a gap too narrow, by a few tenths of an eV or, in the widest, by over 2 eV, so levels may lie further from one edge or both than is given, and one just inside the true gap may be missed. The edges' error also passes into the formation energies of charged states, and of those with a shallow or localised carrier."]}, "run_times": {"this_property": ["Our DFT code, r²SCAN single point, 2 runs (8 atoms): 8 s (36 k-points) and 10 s (200 k-points) on 4 vCPUs (AMD EPYC).", "Our DFT code, r²SCAN single point with band energies, 2 runs (8 atoms, 36 k-points): 7 s (bands at 10 k-points) and 14 s (bands at 49 k-points) on 4 vCPUs (AMD EPYC).", "Our DFT code, HSE06 single point with band energies (8 atoms, 75 k-points, bands at 4 k-points): 49 s on 16 vCPUs (AMD EPYC).", "Our DFT code, r²SCAN single point with band energies (8 atoms, 75 k-points, bands at 4 k-points): 7 s on 4 vCPUs (AMD EPYC).", "Our DFT code, r²SCAN DFPT Γ-point phonons, permittivity and Born charges with their ground state (8 atoms, 75 k-points, further k-points of its own for the field's response): 36 s on 16 vCPUs (AMD EPYC).", "pydefect, finite-size charge corrections, 16 runs: 2 to 4 s each on 4 vCPUs (AMD EPYC), summing to 44 s.", "Its runs, timed or not, include those on the perfect crystal, and any on an element, but not those behind its hull of competing phases."]}}